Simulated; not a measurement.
{"formula": "Nb2Rh4Zn3", "space_group": "C2/m", "property": "electric field gradients and quadrupole couplings", "method": {"name": "r²SCAN", "program": "dft", "known_error": "In our tests on 74 crystals, 83 quadrupole couplings of various elements lay typically 10% from the measured ones, and within 25% four times in five, though small ones can be far off."}, "notes": ["The gradients are for atoms at rest. Vzz is the tensor's principal value of largest size. A coupling is the size of eQVzz/h, for the isotope's tabulated quadrupole moment Q (Stone, IAEA, INDC(NDS)-0833, 2021). A site's number counts its element's sites in the structure's order."], "values": {"sites": {"Nb": {"Vzz_1e21_V_per_m2": 5.14, "asymmetry": 0.07, "Vzz_axis": "at 72° to its shortest bond (to Rh)", "isotope": "93Nb", "quadrupole_coupling_size_MHz": 39.7, "highest_NQR_line_MHz": 6.62}, "Rh1": {"Vzz_1e21_V_per_m2": -3.56, "asymmetry": 0.07}, "Rh2": {"Vzz_1e21_V_per_m2": -2.73, "asymmetry": 0.36}, "Zn1": {"Vzz_1e21_V_per_m2": -1.34, "asymmetry": 0.24, "isotope": "67Zn", "quadrupole_coupling_size_MHz": 3.97, "highest_NQR_line_MHz": 1.18}, "Zn2": {"Vzz_1e21_V_per_m2": -1.95, "asymmetry": 0.51, "isotope": "67Zn", "quadrupole_coupling_size_MHz": 5.74, "highest_NQR_line_MHz": 1.65}}}, "structure": {"cell": {"a": 8.266, "b": 3.946, "c": 8.19, "beta": 102.52}, "sites": [["Nb", "4i", 0.3277, 0, 0.7803], ["Rh", "4i", 0.0126, 0, 0.332], ["Rh", "4i", 0.3378, 0, 0.1094], ["Zn", "2a", 0, 0, 0], ["Zn", "4i", 0.3433, 0, 0.4435]], "relaxed_in": "r²SCAN", "starting_structure": "a calculated one from the Alexandria database"}, "ground_state": {"method": "r²SCAN", "program": "dft", "energy_above_hull_meV_per_atom": 55, "magnetic_order": "none"}, "notes_on_the_results": {"notes": ["By Löwdin's projections, Nb's d orbitals hold 4.37 electrons, and dxy + dx²−y² − (dxz + dyz)/2 − dz² is −0.02, with z along the axis of Vzz. These counts move charge from anions to cations, so they compare only between sites with like neighbours, and to about 0.03 electron. A positive imbalance makes Vzz more positive, but uneven p orbitals, which aren't counted, often outweigh it.", "At Rh1, Rh2, Zn1 and Zn2, a coarser mesh of k-points may change the gradient by up to a quarter, or by 0.04 × 10²¹ V/m² where it is small."]}, "run_times": {"this_property": ["r²SCAN single point with electric field gradients, 2 runs (9 atoms): 27 s (1,536 k-points) and 60 s (3,072 k-points) on 16 vCPUs (Intel Xeon).", "r²SCAN single point (9 atoms, 768 k-points): 17 s on 16 vCPUs (AMD EPYC).", "Together these used 28 vCPU-minutes."]}}